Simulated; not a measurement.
{"formula": "Sc6AsSe2S3", "space_group": "C2/m", "property": "optical response and colour of a metal", "method": {"name": "r²SCAN", "program": "dft", "known_error": "In our tests on 21 metals, its reflectance near 633 nm missed the measured one by 4 percentage points in the median, but by 19 to 28 in copper, TiN and AuAl₂, and in an earlier test by 38 in VN."}, "notes": ["The spectrum is that of independent particles, without local fields or spin–orbit coupling. The free electrons' damping isn't calculated, but taken as 0.1 eV. The transitions between bands are smeared by 0.1 eV, and their lifetimes, which would smooth peaks and dips, are left out.", "A reflectance is a flat surface's at normal incidence, and the colour is that of its mirror reflection in daylight. They and ε are means over polarisations. The film is free-standing and has that mean ε, and the sunlight is AM1.5G. The sphere is far smaller than the wavelength, and a value for a range is a mean over photon energy. The dip is the lowest clear local minimum from 390 to 750 nm, and its place is only rough.", "The lowest plasmon is taken as the first energy at which ε₁ rises through zero with an ε₂ under 2, or under 5 if that zero is sharp. The strongest peak of energy loss can lie far higher. Over 8 eV ε₁ often grazes zero, so the plasmon can be many eV wide, and another zero could have counted. Its energy hasn't been tested against measurement."], "values": {"unscreened_plasma_energy_of_free_electrons_eV": 3.7, "least_unscreened_plasma_energy_over_polarisations_eV": 3.0, "polarisation_of_plasmon_and_onset": "in the direction in which the crystal conducts best", "lowest_plasmon_eV": 18.91, "interband_onset_eV": null, "reflectance_percent": {"450 nm": 19, "550 nm": 22, "633 nm": 45, "650 nm": 49}, "permittivity_at_633_nm": {"ε1": -2.4, "ε2": 4.0}, "dip_in_reflectance": {"wavelength_nm": 500, "reflectance_percent": 16}, "interband_ε2": {"0.5 eV": 44, "0.75 eV": 22, "1 eV": 26, "1.25 eV": 11, "1.5 eV": 6.3, "2 eV": 3.7, "3 eV": 4.0, "5 eV": 6.5}, "plasmonic_quality_−ε1/ε2_at_633_nm": 0.6, "colour_CIELAB": {"L*": 58, "a*": 21, "b*": 14, "C*": 26}, "sunlight_absorbed_by_an_opaque_piece_percent": 46, "daylight_through_a_10_nm_film_percent": 71, "width_of_hyperbolic_range_eV": 0.0, "absorption_of_a_small_sphere_in_water_um2_per_um3": {"400 to 700 nm": 28, "700 to 1350 nm": 12}, "mean_interband_ε2_from_800_to_2500_nm": 20}, "structure": {"cell": {"a": 6.526, "b": 11.316, "c": 6.555, "beta": 109.41}, "sites": [["Sc", "4i", 0.2309, 0, 0.73], ["Sc", "8j", 0.2494, 0.3386, 0.7304], ["As", "2a", 0, 0, 0], ["Se", "4g", 0, 0.3339, 0], ["S", "2d", 0, 0.5, 0.5], ["S", "4h", 0, 0.1702, 0.5]], "relaxed_in": "r²SCAN", "starting_structure": "a calculated one from the Alexandria database"}, "ground_state": {"method": "r²SCAN", "program": "dft", "energy_above_hull_meV_per_atom": 28, "magnetic_order": "none"}, "notes_on_the_results": {"notes": ["The free electrons' plasma energy is 3.70 eV (4.0 nearly perpendicular to the bc plane, 4.0 along b and 3.0 at 6° from c). The plasmon is given for light polarised in the direction in which the crystal conducts best. That polarisation's ε₁ first rises through zero at 2.20 eV, but with an ε₂ of 3.0 that is too damped to count as a plasmon. With such a loss a zero counts only if its width is under a fifth of its energy, and this one's width is 0.78 eV. The lowest zero that is sharp, or has little loss, is the plasmon at 18.91 eV.", "Up to 8 eV, the mean ε₂ of the transitions between bands has a local peak of 7.6 at 5.3 eV. For light polarised in the direction in which the crystal conducts best, the ε₂ of the transitions between bands is already over 1 at 0.3 eV, the lowest energy that is looked at, so no onset is given. A clear window, in which it stays under 1 just above the plasmon, is looked for only where the plasmon lies under 5 eV.", "At 633 nm, depending on the polarisation, the reflectance runs from 43 to 49%, a contrast of 6 points.", "Between 0.5 and 5 eV, a small sphere of it in water absorbs with its most prominent peak at 1.89 eV, where its cross-section for each volume is 50 μm² per μm³ and ε is −2.8 + 3.3i for the polarisation that absorbs most. The sphere's plasmon needs ε₁ near −3.5 and a small ε₂.", "From 7.25 eV to 7.72 eV, ε₁ is negative for one polarisation and positive for another, and that is the widest of several such stretches. But to count as hyperbolic it has to be larger in size than ε₂ in both, and no such range is 0.05 eV wide. Within that stretch it comes nearest at 7.60 eV, where ε is −0.20 + 5.5i perpendicular to the ab plane and 0.66 + 6.0i along a."]}, "run_times": {"this_property": ["r²SCAN single point with independent-particle optics (12 atoms, 288 k-points, 164 bands, k·p interpolation between the k-points): 64 s on 16 vCPUs (AMD EPYC)."]}}